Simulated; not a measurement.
{"formula": "TlEuMo2O8", "space_group": "P4/nnc", "property": "band gap and magnetic moments under pressure", "method": {"name": "r²SCAN, from cells of slightly less and more volume with the shape and atoms relaxed, at 0 K", "program": "dft", "known_error": "In our tests of r²SCAN on nine mostly stiff crystals without moments, the gap's dE/d ln V was on average 1.0 eV from the measured one and its dE/dP 7 meV per GPa, though a soft crystal's error per GPa can be many times that, and those tests say nothing of a magnet's slopes."}, "notes": ["The slopes leave out spin–orbit coupling, which can change them.", "The remaining notes are on the crystal's structure and ground state.", "r²SCAN puts Eu's filled 4f levels too high, which narrows the gap of a compound of divalent Eu or closes it, and its volume can be 5% too small. It also binds trivalent Eu too weakly, by about 0.6 eV for each Eu atom beyond its usual error, in our test against measurement.", "Beside the open 4f shell of trivalent Ce, Eu or Yb, the gap in r²SCAN usually opens at the 4f levels, and was 4 to 8 times too narrow in our tests on five oxides.", "r²SCAN can choose the wrong magnetic order, or give one to a crystal that really has none."], "caution": "Some of these results are doubtful; see the notes after them.", "structure": {"origin_choice": 2, "cell": {"a": 6.261, "c": 9.482}, "sites": [["Tl", "2a", 0.25, 0.25, 0.25], ["Eu", "2b", 0.25, 0.25, 0.75], ["Mo", "4d", 0.25, 0.75, 0], ["O", "16k", 0.0537, 0.637, 0.1116]], "relaxed_in": "r²SCAN", "starting_structure": "a calculated one from the Materials Project"}, "values": {"gap_slope_with_pressure_meV_per_GPa": null, "gap_slope_with_log_volume_eV": null, "least_direct_gap_slope_with_log_volume_eV": null, "log_moment_slope_with_log_volume": 0.06, "hydrostatic_bulk_modulus_GPa": 50.7}, "ground_state": {"method": "r²SCAN", "program": "dft", "energy_above_hull_meV_per_atom": 0, "band_gap_eV": 0.47, "band_gap_with_spin_orbit_eV": 0.49, "magnetic_order": "ferromagnetic", "kind_of_order_is_decided_in_this_method": false}, "notes_on_the_results": {"notes": ["With 2% less and more volume (steps of 0.02 in ln V), and the shape and atoms relaxed, in the same magnetic order, the pressure changes by +1.06 and −0.97 GPa, which is a bulk modulus of 50.7 GPa. Each 1% of volume changes a by 0.43% and c by 0.14%.", "The r²SCAN gap changes by −35 meV when squeezed and by +23 meV when stretched. Those make no single slope. The squeezed side alone gives a dE/d ln V of 1.74 eV and the stretched side 1.17, and neither counts as a result.", "The least direct gap changes by −23 meV when squeezed and by −21 meV when stretched. Those make no single slope. The squeezed side alone gives a dE/d ln V of 1.15 eV and the stretched side −1.04, and neither counts as a result.", "The integral of the spin density's size, which is 0.53 μB per atom, changes by −0.10% when squeezed and by +0.15% when stretched, so d ln m/d ln V is 0.06. The net moment doesn't change.", "The remaining notes are on the crystal's structure and ground state.", "Its Eu has a moment of about 6 μB, which marks it as trivalent, or nearly so. The real trivalent ion has no moment in its ground state, since its orbital moment, which is left out here, cancels its spin. r²SCAN also puts its one empty majority-spin 4f level at or just above the Fermi level, which closes any real gap or makes it far too narrow.", "The magnetic order is undecided, since the lowest states are too close to rank with confidence.", "The gap depends on the order: in r²SCAN and on the same k-points, another state, with opposed spins and no net moment, has a gap that is 0.16 eV wider."]}, "run_times": {"this_property": ["r²SCAN relaxation in a fixed cell, 5 runs (24 atoms, 100 k-points, spin-polarised): from 18 s (1 step) to 35 s (3 steps) on 16 vCPUs (AMD EPYC), summing to 2.1 min.", "r²SCAN single point with band energies, 3 runs (24 atoms, 100 k-points, bands at 49 k-points, spin-polarised): 26 to 28 s each on 16 vCPUs (AMD EPYC), summing to 81 s.", "Together these used 56 vCPU-minutes."]}}